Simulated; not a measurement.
{"material": "amorphous C₅₈Si₄₂ at 2.582 g/cm³", "family": "covalent amorphous films", "design": {"base": "Si", "second": "C", "second_percent": 58, "third": null, "third_percent": 0, "fourth": null, "fourth_percent": 0, "packing": 97}, "nominal_atomic_percent": {"C": 58.0, "Si": 42.0}, "method": "One cell of this glass, which learned potentials quenched from the melt and DFT then relaxed. One cell's values scatter about the glass's. Springs hindered gas molecules from forming while it was hot, and where there is Si they also hinder any O from bonding to C or H. The density is an input. So fast a quench leaves far more dangling bonds than a real film has, and the composition may really crystallise or unmix. VASP then calculated the cells in r²SCAN+rVV10 at one k-point, without spin. A cell counts as relaxed if no force is over 0.15 eV/Å. A learned potential proposes how the ions follow a strain or a field, and directions in which it slides are pinned. That can leave one cell's modulus a fifth too high. The moduli are Voigt's averages, an upper bound. Neighbours are counted within 0.4 Å of the sum of their covalent radii but not across four-membered rings, and their means are over the atoms other than hydrogen. The mean bond length averages each kind of bond's median, and leaves out bonds to hydrogen. The formation energy is from the elements' crystals and molecules, whose runs had their own cutoff and k-meshes, with no correction. The electrons' responses are plain r²SCAN's. The spectrum is of independent electrons on a finer mesh, with the empty bands raised by HSE06's shift. The index is at 633 nm, from ε∞ in a finite field, with that spectrum's dispersion. A defect's absorption can pull a cell's index below √ε∞.", "check_against_measurements": {"summary": "Against measurements on deposited films, at their measured densities, this method's mean error, and its root-mean-square error in a change, were: Young's modulus 15% high and 31% (9 cases, and 4 with no value); index 31% high and 76% (10 cases, and 7 with no value); dielectric constant κ 4% low and 23% (13 cases, and 1 with no value). Over amorphous materials of all sorts, they were 1% high and 2% for 50 bond lengths, and 1% high and 13% for 53 coordination numbers. The index did no better than predicting no change. No formation energy or thermal conductivity was compared.", "properties": {"Young's modulus": {"bar": "missed, with an error in a change of 31%, against a bar of 22% and 143% for predicting no change", "least_change_taken_as_resolved": "37%"}, "dielectric constant κ": {"bar": "missed, with an error in a change of 23%, against a bar of 15% and 40% for predicting no change", "least_change_taken_as_resolved": "27%"}, "mean bond length": {"bar": "missed, with an error in a change of 2.7% among films, against a bar of 2% and 22% for predicting no change", "least_change_taken_as_resolved": "4%"}, "mean coordination number": {"bar": "missed, with an error in a change of 13% (15% among films), against a bar of 10% and 69% for predicting no change", "least_change_taken_as_resolved": "17%"}}, "failed": {"refractive index": "an error in a change of 76%, against a bar of 3.5% and 18% for predicting no change"}}, "atoms_in_the_cell": {"C": 58, "Si": 42}, "density_g_per_cm3": 2.582, "youngs_modulus_gpa": 247.763, "mean_coordination": 3.84, "mean_bond_length_angstrom": 1.86, "formation_energy_ev_per_atom": 0.365, "pressure_gpa": -7.101, "bulk_modulus_gpa": 131.937, "shear_modulus_gpa": 104.364, "failures": [], "structure_from_the_learned_potential": {"cubic_cell_side_angstrom": 10.646, "positions_angstrom": {"C": [[1.544, 0.436, 6.231], [4.196, 10.21, 4.971], [8.261, 2.077, 7.608], [9.995, 5.033, 7.401], [1.978, 6.641, 10.225], [3.194, 2.911, 4.434], [2.982, 7.307, 0.622], [6.312, 7.402, 7.625], [5.95, 10.612, 7.313], [3.858, 5.185, 8.137], [0.125, 0.207, 2.93], [2.723, 9.513, 1.849], [3.967, 0.299, 10.571], [8.465, 5.328, 0.702], [2.987, 8.026, 5.734], [2.455, 4.135, 5.17], [0.696, 5.72, 2.355], [9.82, 7.946, 10.379], [3.251, 9.748, 0.44], [8.565, 2.339, 2.629], [8.353, 9.8, 5.951], [7.118, 4.506, 3.159], [8.58, 10.24, 9.068], [1.073, 0.415, 10.339], [1.537, 2.884, 7.977], [3.807, 8.498, 9.012], [10.28, 5.066, 3.228], [9.71, 2.035, 8.175], [3.96, 8.419, 10.597], [4.184, 5.162, 2.916], [5.555, 2.492, 9.37], [5.377, 4.999, 5.632], [7.355, 9.823, 4.742], [5.588, 8.458, 2.63], [2.026, 8.142, 1.617], [2.656, 3.952, 1.003], [10.604, 5.441, 6.26], [10.108, 2.568, 5.254], [5.222, 2.601, 2.036], [3.796, 9.203, 6.112], [0.211, 7.836, 4.301], [7.099, 7.667, 0.008], [6.488, 2.042, 4.938], [2.806, 9.762, 8.842], [4.063, 2.273, 6.765], [7.013, 4.908, 8.597], [1.989, 7.694, 6.842], [3.581, 0.427, 9.168], [10.506, 4.465, 10.158], [7.811, 7.477, 7.923], [1.901, 9.718, 10.072], [3.116, 7.493, 4.39], [8.78, 10.366, 4.599], [5.238, 5.151, 0.348], [8.746, 8.073, 2.628], [7.914, 6.86, 4.923], [9.311, 5.155, 10.173], [3.192, 3.072, 10.537]], "Si": [[5.648, 8.294, 0.873], [3.046, 1.175, 5.434], [2.212, 1.85, 9.477], [8.195, 2.946, 5.807], [5.961, 0.229, 5.367], [4.847, 1.277, 8.077], [5.603, 5.674, 7.428], [1.169, 5.071, 0.66], [7.124, 5.155, 4.897], [0.913, 8.13, 10.616], [8.645, 7.949, 6.35], [7.165, 8.284, 3.647], [6.838, 2.523, 3.151], [6.82, 5.794, 10.392], [2.912, 3.751, 7.081], [9.582, 1.333, 3.77], [8.374, 8.494, 9.446], [8.642, 5.8, 8.425], [3.538, 3.399, 2.673], [8.691, 7.328, 0.989], [1.504, 7.197, 3.144], [2.83, 6.846, 8.519], [1.222, 0.056, 1.642], [7.072, 3.097, 8.655], [2.204, 9.655, 7.076], [0.415, 4.221, 4.879], [4.007, 9.044, 3.394], [3.698, 5.671, 1.253], [8.774, 4.179, 2.321], [4.449, 4.094, 9.62], [3.8, 5.625, 4.596], [9.957, 0.61, 9.417], [5.17, 8.859, 7.611], [0.428, 1.772, 6.756], [4.71, 1.942, 0.399], [5.683, 4.489, 2.081], [7.784, 0.187, 7.534], [0.279, 7.307, 6.076], [4.997, 3.092, 5.422], [9.423, 6.734, 3.779], [10.641, 3.661, 8.523], [9.954, 9.322, 3.537]]}}, "structure_relaxed_by_dft": {"cubic_cell_side_angstrom": 10.646, "positions_angstrom": {"C": [[1.544, 0.411, 6.222], [4.202, 10.214, 4.967], [8.247, 2.083, 7.593], [9.994, 5.055, 7.391], [1.966, 6.638, 10.224], [3.223, 2.89, 4.44], [2.978, 7.317, 0.638], [6.299, 7.406, 7.613], [5.938, 10.622, 7.316], [3.856, 5.164, 8.146], [0.1, 0.218, 2.913], [2.724, 9.536, 1.859], [3.961, 0.296, 10.558], [8.472, 5.348, 0.718], [3.022, 8.015, 5.738], [2.464, 4.114, 5.18], [0.737, 5.702, 2.386], [9.806, 7.954, 10.383], [3.242, 9.743, 0.44], [8.575, 2.368, 2.642], [8.35, 9.8, 5.957], [7.111, 4.51, 3.143], [8.569, 10.246, 9.057], [1.063, 0.422, 10.329], [1.543, 2.864, 7.978], [3.829, 8.504, 9.028], [10.275, 5.076, 3.227], [9.715, 2.036, 8.166], [3.966, 8.426, 10.607], [4.175, 5.156, 2.927], [5.571, 2.486, 9.387], [5.386, 4.999, 5.633], [7.357, 9.826, 4.737], [5.597, 8.472, 2.636], [2.003, 8.161, 1.622], [2.645, 3.955, 1.006], [10.607, 5.446, 6.238], [10.124, 2.551, 5.257], [5.227, 2.592, 2.048], [3.815, 9.189, 6.115], [0.216, 7.846, 4.319], [7.08, 7.67, 10.628], [6.513, 2.055, 4.956], [2.803, 9.752, 8.84], [4.074, 2.28, 6.776], [7.001, 4.913, 8.572], [2.013, 7.663, 6.86], [3.567, 0.421, 9.158], [10.501, 4.5, 10.122], [7.767, 7.481, 7.919], [1.904, 9.708, 10.069], [3.12, 7.498, 4.38], [8.789, 10.363, 4.601], [5.227, 5.146, 0.342], [8.758, 8.069, 2.622], [7.927, 6.863, 4.919], [9.299, 5.18, 10.155], [3.185, 3.045, 10.554]], "Si": [[5.646, 8.289, 0.881], [3.064, 1.171, 5.465], [2.193, 1.851, 9.474], [8.186, 2.945, 5.794], [5.972, 0.239, 5.365], [4.854, 1.288, 8.088], [5.584, 5.641, 7.42], [1.173, 5.079, 0.642], [7.13, 5.155, 4.889], [0.906, 8.131, 10.622], [8.636, 7.955, 6.343], [7.173, 8.271, 3.651], [6.831, 2.534, 3.16], [6.816, 5.793, 10.388], [2.914, 3.74, 7.096], [9.586, 1.336, 3.805], [8.359, 8.505, 9.446], [8.635, 5.811, 8.414], [3.519, 3.393, 2.672], [8.663, 7.314, 0.987], [1.532, 7.209, 3.176], [2.844, 6.827, 8.525], [1.236, 0.11, 1.638], [7.092, 3.096, 8.671], [2.199, 9.636, 7.085], [0.443, 4.198, 4.893], [4.001, 9.056, 3.388], [3.697, 5.686, 1.262], [8.781, 4.204, 2.306], [4.454, 4.077, 9.623], [3.787, 5.604, 4.618], [9.958, 0.607, 9.405], [5.147, 8.889, 7.613], [0.436, 1.756, 6.759], [4.738, 1.933, 0.409], [5.67, 4.479, 2.069], [7.78, 0.198, 7.519], [0.302, 7.297, 6.088], [5.015, 3.096, 5.422], [9.434, 6.743, 3.782], [10.633, 3.662, 8.496], [9.959, 9.32, 3.535]]}}, "run_times": ["melt and quenches on learned NEPs in LAMMPS, and an anneal on PET-MAD-S 1.6, 6 runs (100 atoms): 3,780 to 3,918 s each on 4 vCPUs (Intel Xeon).", "r²SCAN+rVV10 relaxation in VASP, 6 runs (100 atoms): 215 to 1,073 s each on 16 vCPUs (AMD EPYC, Intel Xeon).", "r²SCAN response to a field in VASP, with no result, 2 runs: 40 to 88 s each on 16 vCPUs (AMD EPYC, Intel Xeon).", "r²SCAN+rVV10 elastic constants in VASP, 6 runs (100 atoms): 512 to 1,295 s each on 16 vCPUs (AMD EPYC, Intel Xeon).", "HSE06 levels in VASP, 4 runs (100 atoms): 60 to 589 s each on 16 vCPUs (AMD EPYC, Intel Xeon).", "r²SCAN optical spectrum in VASP, 4 runs (100 atoms): 371 to 543 s each on 16 vCPUs (AMD EPYC, Intel Xeon).", "r²SCAN response to a field in VASP, 2 runs (100 atoms): 1,286 to 1,541 s each on 16 vCPUs (AMD EPYC).", "r²SCAN+rVV10 force constants in VASP, 2 runs (100 atoms): 473 to 701 s each on 16 vCPUs (AMD EPYC)."]}